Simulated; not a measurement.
{"formula": "SrCrO4", "space_group": "P2_1/c", "property": "relaxed structure and ground state", "method": {"name": "B3LYP", "program": "dft", "in_general": "The crystal is relaxed with density functional theory in a plane-wave PAW code, using B3LYP, a hybrid functional that was fitted to molecules, with a fifth of exact exchange, with spin. DFT starts from a learned potential's guess (PET-MAD or PET-OMat) where that lies near the starting structure, and from the starting structure too where the guess goes far. A few collinear magnetic orders are tried wherever a moment survives, and the relaxation keeps the starting symmetry unless such an order lowers it. All this is at 0 K, for perfectly ordered crystals, without zero-point energy, spin–orbit coupling, a Hubbard U or long-range dispersion forces. Here r²SCAN relaxes each crystal first and searches its magnetic orders. B3LYP then relaxes it again on a coarser k-mesh, and its energy is corrected to the usual mesh by the change that r²SCAN shows between the two. In HSE06, where we tested it, that leaves an error of about 2 meV per atom in an insulator, and up to 20 in a metal. Where both functionals give a crystal no moments and a gap of over 0.15 eV, and r²SCAN shows that the coarser mesh displaces its structure, that is corrected in the same way."}, "structure": {"cell": {"a": 6.846, "b": 7.482, "c": 8.683, "beta": 126.18}, "sites": [["Sr", "4e", 0.1807, 0.1539, 0.2749], ["Cr", "4e", 0.3077, 0.6613, 0.197], ["O", "4e", 0.1221, 0.6662, 0.6179], ["O", "4e", 0.1924, 0.5047, 0.253], ["O", "4e", 0.3329, 0.5954, 0.0306], ["O", "4e", 0.4193, 0.2147, 0.1225]], "relaxed_in": "B3LYP", "starting_structure": "a measured one from the Crystallography Open Database", "before_relaxation": {"space_group": "P2_1/c", "cell": {"a": 6.741, "b": 7.375, "c": 8.591, "beta": 126.77}, "sites": [["Sr", "4e", 0.1699, 0.159, 0.2719], ["Cr", "4e", 0.3108, 0.6649, 0.1977], ["O", "4e", 0.1177, 0.6627, 0.6201], ["O", "4e", 0.2022, 0.5055, 0.2584], ["O", "4e", 0.3275, 0.6012, 0.0256], ["O", "4e", 0.4105, 0.2179, 0.1224]]}}, "values": {"volume_Å3_per_atom": 14.96, "density_g_per_cm3": 3.77, "formation_energy_eV_per_atom": -2.459, "band_gap_eV": 4.64, "least_direct_gap_eV": 4.67, "magnetic_order": "none"}, "measured": ["Measured at an unlisted temperature: a = 6.741 Å, b = 7.375 Å, c = 8.591 Å and β = 126.77° (Effenberger and Pertlik, Zeitschrift für Kristallographie, 1986; COD 9014695). The relaxed volume is 4.9% larger. In the measured cell, the relaxed fractional coordinates put every atom within 0.08 Å of its measured place."], "notes_on_the_results": {"notes": ["Relaxed SrCrO₄: space group P2_1/c, 24 atoms in the primitive cell, 14.96 Å³ per atom, 3.77 g/cm³", "Neighbours: Sr has 9 O at 2.60 to 3.04 Å [1 more O at 3.45 Å]. Cr has 4 O (2 at 1.63, 1 at 1.64 and 1 at 1.65 Å) [CrO₄ tetrahedron, angles 105 to 112°]. O1 has 1 Cr at 1.65 Å and 3 Sr (1 at 2.67, 1 at 2.76 and 1 at 3.04 Å). O2 has 1 Cr at 1.64 Å and 2 Sr at 2.64 and 2.66 Å. O3 has 1 Cr at 1.63 Å and 2 Sr at 2.60 and 2.74 Å. O4 has 1 Cr at 1.63 Å and 2 Sr at 2.63 and 2.68 Å. The shortest Sr–Cr distance is 3.37 Å.", "Formation energy: −2.459 eV per atom, from fcc Sr (space group Fm-3m), antiferromagnetic bcc Cr (space group Im-3m) and O₂ molecules.", "Magnetism: no moments. No lower state with moments came from a search in r²SCAN, or from a start with high spins in B3LYP.", "r²SCAN had relaxed the crystal to 14.32 Å³ per atom.", "Band gap (B3LYP): 4.64 eV, indirect, from the zone-boundary point k = (0.5, 0, 0) to a point near k = (0.15, 0.13, 0.18). The least direct gap is 4.67 eV, at a point near k = (0.37, 0.06, 0.21). On this structure r²SCAN's gap is 3.17 eV, and its least direct gap is 3.20 eV. Here k is in the reciprocal axes of the conventional cell."]}, "run_times": {"this_calculation": ["The learned potential PET-OMat, first guess at the structure, which DFT may not use (24 atoms): 11 s on 4 vCPUs (AMD EPYC).", "r²SCAN single point, 3 runs (24 atoms): from 8 s (120 k-points) to 16 s (126 k-points) on 16 vCPUs (AMD EPYC), summing to 34 s.", "r²SCAN single point (24 atoms, 12 k-points): 13 s on 4 vCPUs (Intel Xeon).", "r²SCAN relaxation (24 atoms, 36 k-points, 6 steps): 12 s on 16 vCPUs (AMD EPYC).", "B3LYP single point, 2 runs (24 atoms, 12 k-points): 21 s and 33 s (spin-polarised) on 16 vCPUs (AMD EPYC).", "PBEsol+U single point (24 atoms, 8 k-points, spin-polarised): 19 s on 4 vCPUs (Intel Xeon Platinum 8488C).", "B3LYP single point (24 atoms, 12 k-points, spin-polarised): 86 s on 16 vCPUs (AMD EPYC).", "B3LYP relaxation (24 atoms, 12 k-points, 6 steps): 48 s on 16 vCPUs (AMD EPYC).", "r²SCAN single point with band energies, 2 runs (24 atoms, 30 k-points): 8 s (bands at 36 k-points) and 12 s (bands at 88 k-points) on 16 vCPUs (AMD EPYC).", "B3LYP single point with band energies (24 atoms, 20 k-points, bands at 3 k-points): 33 s on 16 vCPUs (AMD EPYC).", "Together these used 79 vCPU-minutes."]}}